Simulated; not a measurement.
{"material": "amorphous SiO₂/largely crystalline HfO₂ with an oxide layer of 50% Lu and 50% Mg", "family": "dipole layers between amorphous silica and largely crystalline hafnia", "design": {"dopant": "Mg", "codopant": "Lu", "share": 50}, "added_cations_1e14_per_cm2": {"Lu": 3.63, "Mg": 3.63}, "method": "Learned potentials made this structure. NEP89 quenched the two films, and PET-MAD relaxed them, and then, with every mass set to 25 u, melted the middle of the stack at 5000 K, held it at 3200 K for 4.5 ps, cooled it to 1400 K in 9 ps and then to 100 K, and relaxed it. r²SCAN at 500 eV (PAW, Γ point, dipole correction) then relaxed it for up to 12 steps, towards 0.12 eV/Å. Atoms tagged 0 stayed where the potentials put them, and those tagged 2 moved as one body. The undoped stacks' and crystalline oxides' values were calculated beforehand in the DFT code, with the same PAW files. A threshold shift is the vacuum step of a blank, which is the same stack with a layer of HfO₂, less this stack's.", "check_against_measurements": "This method missed its check: for six elements, differences between mean shifts were 0.32 V off, where 0.25 was allowed and predicting no change gives 0.44. That supports a large change's direction, and not its size. The other quantities are unchecked. No measured shift was compared for Lu.", "limits": "There is no silicon channel, gate metal or fixed charge, and the layer was put at the interface by hand. The potentials have no explicit long-range electrostatics. PET-MAD's energies favour large dipoles more than r²SCAN's do, so it probably exaggerates differences between layers. The slab's free faces can set its gap. The melt's height is fixed by an assumed volume for each oxide, which the added thickness mostly repeats.", "note": "This is one small glass. Its step scatters from glass to glass by 0.6 to 1.2 V, depending on the layer, so only the mean of many is a prediction. A state's shares are as the DFT code divides it among the atoms, and another division would give other shares.", "zero_of_the_shifts": "The blank only adds HfO₂ to HfO₂, which should shift nothing, yet its vacuum step lies 0.26 ± 0.05 V from that of the stack with no layer, for an unknown cause. So the zero of these shifts is unsure by about that much, and those from the blank were mostly more negative than the measured ones.", "threshold_shift_of_all_cells_V": {"mean": -0.289, "standard_error": 0.077, "cells": 128, "mean_from_the_stack_with_no_layer": -0.025}, "r2SCAN": {"vacuum_step_hafnia_less_silica_eV": -2.517, "slab_gap_eV": 3.311, "highest_filled_state_shares": {"O": 0.95, "Si": 0.03, "Hf": 0.0, "Mg": 0.02, "Lu": 0.0}, "lowest_empty_state_shares": {"O": 0.39, "Si": 0.0, "Hf": 0.6, "Mg": 0.0, "Lu": 0.0}, "threshold_shift_V": 1.222, "largest_force_left_eV_per_angstrom": 0.091, "dopants": {"Lu": {"effective_coordination_number": 4.91, "oxygen_bond_angstrom": 2.201, "share_of_its_oxygens_on_Si": 0.56, "share_of_its_oxygens_on_Hf": 0.39}, "Mg": {"effective_coordination_number": 3.42, "oxygen_bond_angstrom": 1.983, "share_of_its_oxygens_on_Si": 0.79, "share_of_its_oxygens_on_Hf": 0.14}}, "Si_O_Si_bridges": 38, "oxygens_on_one_Si": 20, "O_O_bonds": 0}, "structure_from_the_learned_potentials": {"cell_angstrom": [10.5, 10.5, 29.0], "elements": "O O Si O O O O Si O O O Si O O O Si O Si Si O O O O O O O Si O Si Si O O O Si O O Si O Si O Si O O O O Si O O Si O Si O O O O Si O O Si O O Si Si O O Si Si O Si Si O O O O Hf O O O O O O O O O Hf Hf O Hf Hf O O Hf O Hf O O O Hf O Hf Hf O O O O O O Hf Hf O O O Hf Hf O O Hf O Hf O O Hf O O O Hf O O O O Hf Hf O Hf O O O Hf O O O O Hf Hf Mg Mg O O O O Lu O Mg O Lu O Lu O O O Lu Mg", "tags": "100010011000011001001011001001101010111110011001111100111000010011110011221211122212221211122112112121212221221112121211222212211112221121112121111111111111111111", "positions_angstrom": [[6.27, 8.967, 10.14], [10.329, 9.98, 5.685], [3.38, 1.358, 6.388], [6.757, 5.049, 8.582], [0.978, 9.214, 9.956], [6.169, 8.656, 5.885], [4.841, 9.188, 8.067], [8.811, 0.075, 16.487], [4.843, 8.551, 13.242], [3.032, 5.545, 5.46], [8.821, 7.913, 5.761], [7.364, 7.682, 6.428], [7.902, 3.769, 6.613], [8.332, 7.411, 10.571], [3.109, 2.137, 10.725], [0.332, 0.782, 6.504], [10.494, 8.426, 7.793], [4.129, 2.088, 9.427], [10.331, 9.633, 8.883], [9.469, 2.91, 8.609], [2.69, 7.198, 11.376], [4.723, 3.605, 9.209], [5.684, 5.124, 11.141], [5.16, 0.836, 9.763], [10.488, 4.592, 6.905], [1.016, 7.548, 5.494], [9.989, 3.833, 9.876], [3.54, 8.05, 6.122], [9.413, 3.357, 7.049], [4.885, 10.139, 13.354], [9.284, 1.433, 13.05], [0.295, 0.471, 8.107], [9.023, 4.948, 10.514], [10.304, 8.426, 6.163], [1.321, 8.983, 12.393], [1.853, 0.997, 6.068], [2.154, 8.709, 10.989], [6.145, 0.481, 12.863], [2.983, 1.686, 12.295], [7.006, 2.963, 10.397], [10.468, 2.459, 12.595], [9.912, 2.078, 6.181], [6.963, 6.157, 6.125], [5.133, 5.652, 13.566], [0.832, 4.626, 9.371], [3.625, 4.202, 6.226], [1.872, 6.428, 7.625], [3.547, 0.212, 12.534], [7.704, 8.439, 9.523], [3.548, 9.313, 10.328], [6.14, 4.161, 9.839], [10.409, 2.802, 11.034], [3.558, 1.579, 7.995], [3.666, 2.724, 5.537], [3.683, 2.668, 13.368], [4.924, 9.729, 9.586], [1.529, 9.55, 17.728], [4.324, 0.111, 5.921], [2.386, 6.914, 6.142], [5.187, 4.408, 6.594], [7.48, 7.823, 8.028], [6.336, 4.937, 12.695], [4.714, 9.126, 6.466], [2.556, 3.998, 7.45], [7.809, 2.388, 18.548], [8.859, 6.212, 11.558], [8.311, 6.114, 16.206], [1.359, 1.545, 12.747], [6.7, 4.818, 6.971], [1.29, 4.928, 7.861], [10.145, 6.525, 12.415], [8.798, 9.675, 9.419], [6.408, 5.76, 23.476], [1.158, 8.514, 21.715], [10.082, 3.013, 18.323], [1.149, 5.787, 21.524], [6.774, 3.45, 13.185], [9.883, 3.25, 16.38], [4.588, 0.196, 14.939], [4.662, 8.516, 21.703], [4.66, 0.541, 21.518], [6.408, 0.51, 23.471], [6.032, 3.116, 16.071], [2.905, 5.762, 23.47], [9.91, 9.634, 22.013], [8.156, 1.797, 23.108], [4.325, 7.954, 16.438], [8.156, 7.046, 23.105], [0.991, 0.325, 19.284], [9.757, 0.771, 17.685], [4.769, 2.507, 18.756], [4.658, 1.799, 23.102], [4.656, 3.265, 21.713], [4.693, 0.602, 19.419], [7.169, 7.248, 16.165], [9.907, 8.199, 23.54], [2.82, 7.069, 19.205], [8.362, 0.525, 19.379], [6.405, 8.202, 23.527], [4.514, 6.061, 19.436], [4.657, 7.051, 23.097], [9.974, 7.059, 18.994], [6.405, 2.951, 23.537], [4.632, 5.017, 17.752], [1.153, 3.262, 21.712], [9.905, 5.757, 23.476], [8.164, 8.511, 21.715], [4.412, 2.276, 15.198], [9.903, 4.381, 22.005], [9.904, 2.949, 23.533], [6.288, 7.258, 18.978], [1.236, 4.707, 17.774], [8.25, 6.077, 19.448], [2.904, 4.382, 22.005], [9.873, 9.693, 19.889], [2.911, 8.201, 23.526], [3.173, 9.853, 16.446], [9.911, 0.509, 23.484], [6.363, 3.629, 17.994], [2.005, 6.206, 14.599], [2.905, 2.95, 23.532], [2.91, 9.634, 22.001], [8.163, 0.535, 21.527], [4.659, 5.786, 21.52], [9.774, 4.601, 19.768], [1.156, 1.798, 23.104], [2.912, 0.51, 23.469], [2.947, 4.551, 19.825], [9.924, 1.74, 19.918], [6.458, 10.238, 19.906], [2.987, 3.414, 17.833], [6.408, 4.382, 22.007], [8.154, 3.258, 21.713], [1.154, 7.048, 23.104], [1.495, 2.206, 18.558], [7.824, 9.723, 17.563], [8.155, 5.785, 21.523], [1.187, 5.947, 19.379], [6.451, 4.746, 19.836], [2.92, 10.295, 19.883], [1.153, 0.539, 21.523], [1.962, 9.75, 14.996], [6.414, 9.634, 22.002], [6.115, 8.448, 17.369], [1.397, 6.991, 12.888], [7.053, 1.838, 11.937], [9.838, 6.676, 16.342], [3.29, 1.52, 16.733], [9.747, 9.557, 15.645], [8.45, 5.044, 15.053], [0.404, 10.181, 13.808], [3.252, 3.927, 15.879], [4.558, 7.049, 12.092], [7.98, 1.085, 15.63], [3.936, 6.013, 15.336], [4.903, 10.045, 17.774], [0.35, 4.951, 15.332], [7.62, 5.91, 12.574], [7.897, 5.218, 17.631], [10.397, 3.65, 13.662], [8.34, 2.917, 14.724], [10.496, 8.369, 17.131]]}, "structure_after_r2SCAN": {"cell_angstrom": [10.5, 10.5, 29.0], "elements": "O O Si O O O O Si O O O Si O O O Si O Si Si O O O O O O O Si O Si Si O O O Si O O Si O Si O Si O O O O Si O O Si O Si O O O O Si O O Si O O Si Si O O Si Si O Si Si O O O O Hf O O O O O O O O O Hf Hf O Hf Hf O O Hf O Hf O O O Hf O Hf Hf O O O O O O Hf Hf O O O Hf Hf O O Hf O Hf O O Hf O O O Hf O O O O Hf Hf O Hf O O O Hf O O O O Hf Hf Mg Mg O O O O Lu O Mg O Lu O Lu O O O Lu Mg", "tags": "100010011000011001001011001001101010111110011001111100111000010011110011221211122212221211122112112121212221221112121211222212211112221121112121111111111111111111", "positions_angstrom": [[6.293, 8.938, 10.136], [10.329, 9.98, 5.685], [3.38, 1.358, 6.388], [6.757, 5.049, 8.582], [0.999, 9.222, 9.93], [6.169, 8.656, 5.885], [4.841, 9.188, 8.067], [8.908, 0.263, 16.297], [4.867, 8.565, 13.188], [3.032, 5.545, 5.46], [8.821, 7.913, 5.761], [7.364, 7.682, 6.428], [7.902, 3.769, 6.613], [8.424, 7.404, 10.511], [3.119, 2.127, 10.661], [0.332, 0.782, 6.504], [10.494, 8.426, 7.793], [4.163, 2.083, 9.396], [10.331, 9.633, 8.883], [9.469, 2.91, 8.609], [2.758, 7.197, 11.227], [4.723, 3.605, 9.209], [5.7, 5.151, 11.084], [5.224, 0.853, 9.726], [10.488, 4.592, 6.905], [1.016, 7.548, 5.494], [10.015, 3.822, 9.859], [3.54, 8.05, 6.122], [9.413, 3.357, 7.049], [4.97, 10.16, 13.25], [9.41, 1.517, 13.049], [0.295, 0.471, 8.107], [9.07, 4.912, 10.569], [10.304, 8.426, 6.163], [1.441, 8.98, 12.33], [1.853, 0.997, 6.068], [2.214, 8.717, 10.899], [6.259, 0.404, 12.689], [3.072, 1.718, 12.23], [7.035, 2.976, 10.341], [10.579, 2.524, 12.526], [9.912, 2.078, 6.181], [6.963, 6.157, 6.125], [5.188, 5.703, 13.482], [0.843, 4.641, 9.373], [3.625, 4.202, 6.226], [1.872, 6.428, 7.625], [3.628, 0.248, 12.47], [7.734, 8.437, 9.51], [3.591, 9.373, 10.3], [6.143, 4.159, 9.809], [10.478, 2.74, 10.951], [3.558, 1.579, 7.995], [3.666, 2.724, 5.537], [3.834, 2.723, 13.23], [4.977, 9.748, 9.565], [1.616, 9.754, 17.54], [4.324, 0.111, 5.921], [2.386, 6.914, 6.142], [5.187, 4.408, 6.594], [7.48, 7.823, 8.028], [6.372, 4.98, 12.613], [4.714, 9.126, 6.466], [2.556, 3.998, 7.45], [7.933, 2.678, 18.341], [8.913, 6.23, 11.537], [8.4, 6.356, 15.938], [1.467, 1.624, 12.721], [6.7, 4.818, 6.971], [1.29, 4.928, 7.861], [10.182, 6.561, 12.424], [8.801, 9.695, 9.423], [6.54, 6.085, 23.201], [1.29, 8.839, 21.44], [10.192, 3.296, 18.112], [1.282, 6.111, 21.249], [6.808, 3.486, 13.091], [9.964, 3.463, 16.183], [4.735, 0.312, 14.812], [4.794, 8.841, 21.429], [4.793, 0.866, 21.244], [6.54, 0.835, 23.196], [6.202, 3.309, 15.888], [3.038, 6.086, 23.195], [10.043, 9.959, 21.738], [8.288, 2.122, 22.833], [4.411, 8.156, 16.312], [8.289, 7.371, 22.831], [1.107, 0.594, 19.015], [9.868, 1.017, 17.44], [4.912, 2.818, 18.536], [4.79, 2.124, 22.827], [4.789, 3.589, 21.438], [4.82, 0.893, 19.127], [7.256, 7.485, 15.867], [10.04, 8.524, 23.265], [2.942, 7.348, 18.945], [8.474, 0.806, 19.126], [6.538, 8.526, 23.252], [4.647, 6.364, 19.151], [4.79, 7.376, 22.822], [10.108, 7.347, 18.718], [6.538, 3.276, 23.262], [4.778, 5.315, 17.473], [1.286, 3.587, 21.438], [10.037, 6.082, 23.201], [8.296, 8.836, 21.44], [4.588, 2.417, 15.046], [10.035, 4.706, 21.731], [10.037, 3.274, 23.258], [6.436, 7.547, 18.732], [1.374, 4.98, 17.504], [8.37, 6.409, 19.184], [3.036, 4.707, 21.731], [9.992, 9.978, 19.644], [3.043, 8.525, 23.252], [3.284, 10.029, 16.284], [10.043, 0.833, 23.21], [6.503, 3.919, 17.763], [2.11, 6.34, 14.471], [3.037, 3.275, 23.258], [3.043, 9.958, 21.727], [8.296, 0.86, 21.253], [4.791, 6.111, 21.245], [9.91, 4.912, 19.521], [1.288, 2.122, 22.83], [3.044, 0.834, 23.194], [3.083, 4.842, 19.559], [10.051, 2.016, 19.669], [6.579, 10.55, 19.662], [3.114, 3.637, 17.615], [6.54, 4.707, 21.732], [8.286, 3.582, 21.438], [1.287, 7.373, 22.829], [1.597, 2.472, 18.292], [7.972, 9.905, 17.4], [8.287, 6.11, 21.249], [1.322, 6.223, 19.099], [6.575, 5.054, 19.588], [3.056, 10.595, 19.609], [1.285, 0.864, 21.249], [2.062, 9.948, 14.854], [6.546, 9.958, 21.727], [6.243, 8.689, 17.096], [1.487, 6.996, 12.732], [7.096, 1.85, 11.853], [9.924, 6.915, 16.072], [3.466, 1.69, 16.615], [9.826, 9.734, 15.467], [8.521, 5.213, 14.861], [0.471, 10.253, 13.647], [3.436, 4.062, 15.683], [4.629, 7.09, 11.963], [7.986, 1.234, 15.492], [4.049, 6.199, 15.212], [5.078, 10.284, 17.545], [0.407, 5.156, 15.111], [7.628, 5.98, 12.501], [8.009, 5.515, 17.399], [10.504, 3.79, 13.488], [8.424, 3.061, 14.588], [10.6, 8.574, 16.921]]}, "run_times": ["melt and quench of 2 cells with the learned potential PET-MAD, 64 runs (162 atoms): 2,270 to 4,951 s each on 4 vCPUs (AMD EPYC, Intel Xeon).", "r²SCAN relaxation, 128 runs (162 atoms): 87 to 965 s each on 16 vCPUs (AMD EPYC, Intel Xeon).", "HSE06 single point, 4 runs (162 atoms): 624 to 1,263 s each on 16 vCPUs (AMD EPYC, Intel Xeon)."]}